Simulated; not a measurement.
{"formula": "LiNiPO4", "space_group": "Pnma", "property": "a calculation that gave no result", "of": {"calculation": "magnetocrystalline anisotropy", "settings": {"functional": "r2SCAN", "self-consistent": false}}, "method": {"name": "magnetocrystalline anisotropy, for the crystal as relaxed in r²SCAN+U (U = 2.4 eV on Ni)", "program": "dft"}, "notes": ["The remaining notes are on the crystal's structure and ground state.", "In our tests on oxides of divalent Mn or Ni, the gap in r²SCAN with a U was mostly too narrow, by up to 1.8 eV.", "r²SCAN+U can choose the wrong magnetic order, or give one to a crystal that really has none."], "structure": {"cell": {"a": 10.036, "b": 5.852, "c": 4.676}, "sites": [["Li", "4a", 0, 0, 0], ["Ni", "4c", 0.2253, 0.25, 0.4828], ["P", "4c", 0.4065, 0.25, 0.917], ["O", "4c", 0.0496, 0.25, 0.703], ["O", "4c", 0.4017, 0.25, 0.2424], ["O", "8d", 0.165, 0.5417, 0.2758]], "relaxed_in": "r²SCAN+U (U = 2.4 eV on Ni)", "starting_structure": "a measured one from the Crystallography Open Database"}, "ground_state": {"method": "r²SCAN+U", "program": "dft", "energy_above_hull_meV_per_atom": 0, "magnetic_order": "antiferromagnetic"}, "notes_on_the_results": {"notes": ["The anisotropy is not settled, since the spins' response to spin–orbit coupling comes out unstable. An unstable response may be the method's fault, or the calculated collinear order may be no minimum."]}, "run_times": {"this_calculation": ["r²SCAN single point with force-theorem magnetic anisotropy, stopped by an error, 3 runs (28 atoms, 32 k-points, spin-polarised): 46 to 71 s each on 16 vCPUs (AMD EPYC), summing to 2.8 min."]}}